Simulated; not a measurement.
{"title": "Si in place of Ga, by its depth in GaAs(001)-c(4×4)α", "sort": "surface segregation", "process": "epitaxy on GaAs from the vapour, or its doping, pretreatment or contamination", "equation": "Si (deep) + Ga (shallow) → Si (shallow) + Ga (deep)", "surface": "GaAs(001)-c(4×4)α: blocks of three Ga–As dimers on a whole layer of As. It is clean.", "series": [{"series": "surface segregation, as the face changes (dopant: Si; its sublattice: cation sites; crystal: GaAs; cover: none)", "what_changes": "the face", "here": "(001)-c(4×4)α"}, {"series": "surface segregation, as the dopant changes (its sublattice: cation sites; crystal: GaAs; face: (001)-c(4×4)α; cover: none)", "what_changes": "the dopant", "here": "Si"}], "method": {"slab": "The slab has 14 atomic layers, and was built at the bulk's r²SCAN+rVV10 lattice constants. Its lowest two layers are held, as is the underside's ending of H on three dangling bonds in four. The top's reconstruction and cover were chosen, and weren't tested against others. The dopant was relaxed from the lattice's sites, and from those with four neighbours in the lattice also with one bond stretched. No other form, such as an interstitial, was searched for. For this record DFT relaxed all but the 28 held atoms of the slab's 122 (Ga₅₀SiAs₅₉H₁₂), in a periodic cell of 11.30 by 11.30 Å at 90° (1.28 nm²) that is 32.5 Å high.", "dft": "Plane-wave PAW DFT in our DFT code, with a cutoff of 510 eV (around which the plane waves fade out), a 2×2 mesh of k-points shifted from Γ by 0.5 and 0.5 of a step, Gaussian smearing of 0.02 eV and a dipole correction. Structures were converged on r²SCAN+rVV10's own forces, to 0.03 eV/Å unless a doubt says otherwise, by our optimiser, in which a learned potential only chooses the next point. Each energy is then a single point with a search for lower electronic states, magnetic ones included. The values in HSE06-D3(BJ), rev-vdW-DF2 and RPBE are such single points on r²SCAN+rVV10's structures, and not those methods' own minima or saddles. RPBE has no dispersion term, so can put a state that dispersion binds, as it does a large adsorbed molecule, far too high.", "search": "Each slab was relaxed by DFT from the built lattice, with no search for rebuilt forms, so a lower form may exist.", "warnings": "The optimiser's points go through the program's interface for dynamics, which can warn of a trajectory's energy whenever the search jumps to an unrelated structure. A real change of electronic state at a given structure shows against its single point, and is then listed as a doubt."}, "known_errors": ["This sort of step missed our check against measurements. Against 6 measured segregation enthalpies on Si(001) and Ge(001), r²SCAN+rVV10 was off by 0.29 eV on average (53% of their mean size), and too low in 4. On the same structures the error was 0.30 eV (53%) in HSE06-D3(BJ), 0.26 eV (47%) in rev-vdW-DF2, 0.28 eV (51%) in RPBE. Of 9 differences over 0.3 eV between those cases, r²SCAN+rVV10 had the right sign in 8, and was off by 0.39 eV (72%) on average. The references are all one laboratory's, from growth that may not have reached equilibrium, and no compound was checked.", "On our structures, mostly of non-metals, VASP's single points repeated 133 of r²SCAN+rVV10's barriers to 0.008 eV on average (1% of their mean size), and 159 reaction energies to 0.012 eV (1%). A finer k-mesh moved such values by under 0.01 eV on average (under 1%), and by 0.17 eV at most.", "Segregation energies can depend more on the k-mesh than that average, where the dopant gives a carrier. A dopant can also give its carrier to the surface's own states, and its energy then needn't have levelled off by the deep reference's layer.", "Energies are electronic ones, extrapolated to no smearing, with no zero-point, thermal or entropy terms and no spin–orbit coupling. They hold for this slab and coverage, and the slab's size wasn't varied for this case."], "doubts": ["Some of these results are doubtful; see the notes after them."], "values": [{"quantity": "segregation energy to the top atomic layer", "definition": "The neutral slab's energy with the Si atom there, less that with it in the ninth atomic layer, so it's negative where the shallower site is favoured. There is one Si atom to 128 Å² of the face, so neither state is the dilute bulk's. Where a layer has several such sites, the lowest counts.", "eV": {"r²SCAN+rVV10": -0.42, "HSE06-D3(BJ)": -0.51, "rev-vdW-DF2": -0.24, "RPBE": -0.25}, "agreement": "The slab's 3 methods with dispersion agree on the sign, and span 0.27 eV, or 64% of r²SCAN+rVV10's value. RPBE, without dispersion, has the same sign as r²SCAN+rVV10."}, {"quantity": "segregation energy to the third atomic layer", "definition": "As for the value before, at this site.", "eV": {"r²SCAN+rVV10": -0.73, "HSE06-D3(BJ)": -0.79, "rev-vdW-DF2": -0.62, "RPBE": -0.65}, "agreement": "The slab's 3 methods with dispersion agree on the sign, and span 0.17 eV, or 23% of r²SCAN+rVV10's value. RPBE, without dispersion, has the same sign as r²SCAN+rVV10."}, {"quantity": "segregation energy to the fifth atomic layer", "definition": "As for the value before, at this site.", "eV": {"r²SCAN+rVV10": -0.33, "HSE06-D3(BJ)": -0.36, "rev-vdW-DF2": -0.28, "RPBE": -0.29}, "agreement": "The slab's 3 methods with dispersion agree on the sign, and span 0.08 eV, or 24% of r²SCAN+rVV10's value. RPBE, without dispersion, has the same sign as r²SCAN+rVV10."}, {"quantity": "segregation energy to the seventh atomic layer", "definition": "As for the value before, at this site.", "eV": {"r²SCAN+rVV10": -0.18, "HSE06-D3(BJ)": -0.2, "rev-vdW-DF2": -0.15, "RPBE": -0.15}, "agreement": "The slab's 3 methods with dispersion agree on the sign, and span 0.05 eV, or 28% of r²SCAN+rVV10's value. RPBE, without dispersion, has the same sign as r²SCAN+rVV10."}], "states": {"about": "All of these are r²SCAN+rVV10's, unless a key names another method. An atom's number is its place in the cell, and a bonded neighbour is any atom within about 1.3 times the sum of the covalent radii, which at a saddle can be a mere contact. Bader's charges are left out where their basins were doubtful, and on a slab with covalent bonds between like atoms, where their signs can mislead. Löwdin's are on another scale, and are too positive by the electrons that their orbitals miss, as their mean shows. Atoms' moments are Hirshfeld's. A slab's gap and edges are those of the whole thin slab at its k-points, surface states and underside included, so they aren't the material's own. Those points omit Γ, so they can overstate even the slab's gap, and serve only to compare states. The dipole is the whole cell's, and is positive where its positive end is on top.", "each": [{"state": "Si in the top atomic layer", "formula": "Ga₅₀SiAs₅₉H₁₂", "forms_relaxed_by_dft": 2, "bonded_neighbours_Å": {"Si4": "As11 2.37, As10 2.37, As6 2.46"}, "loewdin_charges_e": {"Si4": 0.24, "mean of all atoms": 0.03}, "moments_muB": {"cell": 1.0, "Si4": 0.56}, "gap_eV": {"r²SCAN+rVV10": 0.82, "HSE06-D3(BJ)": 1.15}, "band_edges_from_the_vacuum_eV": {"r²SCAN+rVV10": {"highest_filled": -5.06, "lowest_empty": -4.23}, "HSE06-D3(BJ)": {"highest_filled": -5.25, "lowest_empty": -4.09}}, "dipole_e_Å": -0.24, "positions_Å": "Si4 6.26 6.26 24.97; As6 7.99 7.99 25.20; As10 7.00 4.30 23.87; As11 4.30 7.00 23.87"}, {"state": "Si in the third atomic layer", "formula": "Ga₅₀SiAs₅₉H₁₂", "forms_relaxed_by_dft": 6, "bonded_neighbours_Å": {"Si15": "As23 2.38, As13 2.38, As7 2.39, As29 2.40"}, "loewdin_charges_e": {"Si15": 0.35, "mean of all atoms": 0.03}, "moments_muB": {"cell": 1.0, "Ga4": 0.48, "As6": 0.13}, "gap_eV": {"r²SCAN+rVV10": 0.79, "HSE06-D3(BJ)": 1.07}, "band_edges_from_the_vacuum_eV": {"r²SCAN+rVV10": {"highest_filled": -4.73, "lowest_empty": -3.95}, "HSE06-D3(BJ)": {"highest_filled": -4.8, "lowest_empty": -3.73}}, "dipole_e_Å": -0.33, "positions_Å": "As7 4.06 1.29 23.98; As13 1.36 -1.17 24.00; Si15 2.77 -0.03 22.46; As23 1.40 1.34 21.09; As29 4.14 -1.42 21.06"}, {"state": "Si in the fifth atomic layer", "formula": "Ga₅₀SiAs₅₉H₁₂", "forms_relaxed_by_dft": 6, "bonded_neighbours_Å": {"Si34": "As26 2.37, As24 2.38, As40 2.39, As42 2.39"}, "loewdin_charges_e": {"Si34": 0.37, "mean of all atoms": 0.03}, "moments_muB": {"cell": 1.0, "Ga4": 0.48, "As6": 0.13}, "gap_eV": {"r²SCAN+rVV10": 0.81, "HSE06-D3(BJ)": 1.08}, "band_edges_from_the_vacuum_eV": {"r²SCAN+rVV10": {"highest_filled": -4.78, "lowest_empty": -3.97}, "HSE06-D3(BJ)": {"highest_filled": -4.85, "lowest_empty": -3.77}}, "dipole_e_Å": -0.52, "positions_Å": "As24 7.07 1.40 21.10; As26 9.83 4.10 21.04; Si34 8.42 2.76 19.68; As40 9.80 1.37 18.31; As42 7.02 4.12 18.30"}, {"state": "Si in the seventh atomic layer", "formula": "Ga₅₀SiAs₅₉H₁₂", "forms_relaxed_by_dft": 6, "bonded_neighbours_Å": {"Si50": "As42 2.37, As39 2.38, As56 2.39, As57 2.39"}, "loewdin_charges_e": {"Si50": 0.37, "mean of all atoms": 0.03}, "moments_muB": {"cell": 1.0, "Ga4": 0.48, "As6": 0.13}, "gap_eV": {"r²SCAN+rVV10": 0.76, "HSE06-D3(BJ)": 1.03}, "band_edges_from_the_vacuum_eV": {"r²SCAN+rVV10": {"highest_filled": -4.8, "lowest_empty": -4.05}, "HSE06-D3(BJ)": {"highest_filled": -4.87, "lowest_empty": -3.85}}, "dipole_e_Å": -0.73, "positions_Å": "As39 4.23 1.40 18.26; As42 6.95 4.12 18.25; Si50 5.59 2.76 16.85; As56 6.98 1.38 15.47; As57 4.21 4.15 15.48"}, {"state": "Si in the ninth atomic layer", "formula": "Ga₅₀SiAs₅₉H₁₂", "forms_relaxed_by_dft": 6, "bonded_neighbours_Å": {"Si65": "As57 2.38, As55 2.38, As73 2.39, As71 2.40"}, "loewdin_charges_e": {"Si65": 0.37, "mean of all atoms": 0.03}, "moments_muB": {"cell": 1.0, "Ga4": 0.48, "As6": 0.13}, "gap_eV": {"r²SCAN+rVV10": 0.52, "HSE06-D3(BJ)": 0.76}, "band_edges_from_the_vacuum_eV": {"r²SCAN+rVV10": {"highest_filled": -4.78, "lowest_empty": -4.26}, "HSE06-D3(BJ)": {"highest_filled": -4.85, "lowest_empty": -4.08}}, "dipole_e_Å": -0.94, "positions_Å": "As55 1.40 1.39 15.44; As57 4.14 4.15 15.42; Si65 2.77 2.76 14.05; As71 4.16 1.39 12.65; As73 1.37 4.14 12.69"}]}, "notes_on_the_results": {"doubts": ["In the deep reference an unpaired carrier is trapped on Ga4, 12.3 Å from the dopant. So that is no neutral dopant in the bulk, and each value depends on the reference's depth, through the two charges' attraction."]}, "run_times": ["r²SCAN+rVV10 relaxation in our DFT code, with the learned potential PET-MAD choosing the steps, 26 runs (122 atoms): 457 to 3,459 s each on 32 vCPUs (AMD EPYC, Intel Xeon).", "r²SCAN+rVV10 single point in our DFT code, with a search for lower electronic states, 26 runs (122 atoms): 176 to 1,029 s each on 32 vCPUs (AMD EPYC, Intel Xeon).", "rev-vdW-DF2 single point in our DFT code, with a search for lower electronic states, 5 runs (122 atoms): 160 to 1,347 s each on 32 vCPUs (AMD EPYC, Intel Xeon).", "RPBE single point in our DFT code, with a search for lower electronic states, 5 runs (122 atoms): 127 to 189 s each on 32 vCPUs (AMD EPYC).", "HSE06-D3(BJ) single point in our DFT code, with a search for lower electronic states, 5 runs (122 atoms): 38 to 59 s each on one H100."]}